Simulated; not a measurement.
{"formula": "PrPt", "space_group": "Pnma", "property": "orbital make-up of the electronic states", "method": {"name": "r²SCAN, with Löwdin's projections of the states", "program": "our DFT code", "known_error": "In our tests on 61 crystals, our DFT code and VASP agreed within 0.05 eV on a centre and 1 point on a share nine times in ten, but another choice of orbitals often changes a share by 10 to 60% of itself, and typically moves a centre by 0.1 eV, or by 0.3 for an early metal's d and 0.7 for a metal's p."}, "notes": ["Our DFT code projects the states on free atoms' orbitals, made orthogonal by Löwdin's method, and our own script averages over energy, so counts and shares are approximate.", "A shell's centre is the mean energy of the middle 80% of its filled states, over all its element's atoms, and its marks are the means around their 10% and 90% points. Its count includes its share of the bonds, so a formally empty shell has one too.", "Energies are from the Fermi level, and states are counted down to −12 eV, or −17 for Pr 5d. A shell may have gaps between its marks, so its centre is a mean and needn't be a level. Weight in a distant band can pull a mark far out, and the centre too.", "Densities of states are of both spins, and are converged to about 5%, except beside narrow peaks and in dips. Those at the Fermi level are averaged over about 0.1 eV, so beside a steep edge they take in its tail.", "The rest of the states lies in shells that aren't named, such as most elements' outer s, or in no orbital, as between the atoms. Most metals' empty p shells aren't projected on, so their neighbours' counts and shares take in part of that weight.", "The d shell of Pr is wide enough to take in part of the neighbours' states, so its weight in the filled states and at the Fermi level can be too high.", "These states are calculated without spin–orbit coupling, which would split Pt 5d.", "The remaining notes are on the crystal's structure and ground state.", "Pr is calculated as trivalent, with its 4f electrons held in the core, so their moment and levels are left out. Its PAW file is pslibrary's, regenerated with an added f projector that was set by agreement with VASP.", "The ground state's values with spin–orbit coupling are our DFT code's without it, plus the changes that VASP finds in r²SCAN, since our DFT code can't add it with our PAW files that hold 4f electrons in the core."], "values": {"filled_shells": {"Pr 5d": {"electrons_per_atom": 2.1, "centre_eV": -2.64, "lower_mark_eV": -4.7, "upper_mark_eV": -0.3}, "Pt 5d": {"electrons_per_atom": 9.0, "centre_eV": -3.26, "lower_mark_eV": -4.3, "upper_mark_eV": -2.2}}, "states_at_the_fermi_level_per_eV_per_atom": 0.54, "mean_states_per_eV_per_atom_in_ranges_from_the_fermi_level": {"−1.5 to 0 eV": 0.33, "−0.3 to 0 eV": 0.47, "0 to 0.3 eV": 0.63, "0 to 1.5 eV": 0.75}, "shares_at_the_fermi_level_percent": {"Pr 5d": 66, "Pt 5d": 10, "the rest": 24}, "states_at_the_fermi_level_per_eV_per_atom_of_its_element": {"Pr 5d": 0.7, "Pt 5d": 0.11}}, "structure": {"cell": {"a": 7.441, "b": 4.602, "c": 5.754}, "sites": [["Pr", "4c", 0.1828, 0.25, 0.1389], ["Pt", "4c", 0.0444, 0.25, 0.652]], "relaxed_in": "r²SCAN", "starting_structure": "a calculated one from the Materials Project"}, "ground_state": {"method": "r²SCAN", "program": "our DFT code", "energy_above_hull_meV_per_atom": 0, "magnetic_order_without_4f_moments": "none"}, "notes_on_the_results": {"notes": ["Within 1.5 eV of the Fermi level the density of states, per eV and atom and averaged over about 0.1 eV, is highest (0.88) at +1.00 eV. Within 1.5 eV of the Fermi level it is lowest (0.020) at −1.40 eV."]}, "run_times": {"this_property": ["Our DFT code, r²SCAN single point with density of states (8 atoms, 240 k-points, 1,512-point k-mesh for the density of states): 29 s on 16 vCPUs (AMD EPYC)."]}}